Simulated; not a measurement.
{"formula": "RbAlMo2O8", "space_group": "P-3m1", "property": "orbital make-up of the electronic states", "method": {"name": "r²SCAN, with Löwdin's projections of the states", "program": "our DFT code", "known_error": "In our tests on 61 crystals, our DFT code and VASP agreed within 0.05 eV on a centre and 1 point on a share nine times in ten, but another choice of orbitals often changes a share by 10 to 60% of itself, and typically moves a centre by 0.1 eV, or by 0.3 for an early metal's d and 0.7 for a metal's p."}, "notes": ["Our DFT code projects the states on free atoms' orbitals, made orthogonal by Löwdin's method, and our own script averages over energy, so counts and shares are approximate.", "A shell's centre is the mean energy of the middle 80% of its filled states, over all its element's atoms, and its marks are the means around their 10% and 90% points. Its count includes its share of the bonds, so a formally empty shell has one too.", "What a shell has below the lowest energy that is counted, as in the 2s bands of N, O and F, is left out, so its count can be short.", "Energies are from the valence-band top, and states are counted down to −12 eV, or −17 for Rb 4p. A shell may have gaps between its marks, so its centre is a mean and needn't be a level. Weight in a distant band can pull a mark far out, and the centre too.", "The shares of the highest filled and the lowest empty state are means over any states that are degenerate with them. Those within 0.3 eV can differ, since a flatter band nearby can outweigh that state.", "The rest of the states lies in shells that aren't named, such as most elements' outer s, or in no orbital, as between the atoms. Most metals' empty p shells aren't projected on, so their neighbours' counts and shares take in part of that weight.", "These states are calculated without spin–orbit coupling, which would split Rb 4p.", "The remaining notes are on the crystal's structure and ground state.", "In a wide-gap oxide of Ti, V, Nb, Ta, Mo or W, the gap in r²SCAN is typically 0 to 15% below the measured edge of absorption, by our tests."], "structure": {"cell": {"a": 5.567, "c": 7.469}, "sites": [["Rb", "1a", 0, 0, 0], ["Al", "1b", 0, 0, 0.5], ["Mo", "2d", "1/3", "2/3", 0.2776], ["O", "2d", "1/3", "2/3", 0.047], ["O", "6i", 0.1581, 0.8419, 0.3511]], "relaxed_in": "r²SCAN", "starting_structure": "a calculated one from the Materials Project"}, "values": {"filled_shells": {"Rb 4p": {"electrons_per_atom": 6.0, "centre_eV": -8.06, "lower_mark_eV": -8.1, "upper_mark_eV": -7.9}, "Al 3p": {"electrons_per_atom": 0.6, "centre_eV": -4.4, "lower_mark_eV": -4.9, "upper_mark_eV": -2.0}, "Mo 4d": {"electrons_per_atom": 3.4, "centre_eV": -3.68, "lower_mark_eV": -5.0, "upper_mark_eV": -2.6}, "O 2p": {"electrons_per_atom": 4.8, "centre_eV": -2.05, "lower_mark_eV": -4.6, "upper_mark_eV": -0.4}}, "shares_within_0.3_eV_of_the_valence_band_top_percent": {"O 2p": 98, "the rest": 1}, "shares_within_0.3_eV_of_the_conduction_band_bottom_percent": {"Mo 4d": 56, "O 2p": 36, "Al 3p": 1, "the rest": 7}, "shares_of_the_highest_filled_state_percent": {"O 2p": 99, "the rest": 1}, "shares_of_the_lowest_empty_state_percent": {"Mo 4d": 58, "O 2p": 36, "the rest": 7}}, "ground_state": {"method": "r²SCAN", "program": "our DFT code", "energy_above_hull_meV_per_atom": 0, "magnetic_order": "none"}, "notes_on_the_results": {"notes": ["The highest energy at which Rb 4p holds most of the states is −7.99 eV, and the next band begins 1.95 eV above that."]}, "run_times": {"this_property": ["Our DFT code, r²SCAN single point with density of states (12 atoms, 100 k-points, 1,152-point k-mesh for the density of states): 16 s on 16 vCPUs (Intel Xeon)."]}}